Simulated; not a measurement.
{"formula": "LaMg6In2", "space_group": "P4/mmm", "property": "optical response and colour of a metal", "method": {"name": "r²SCAN", "program": "dft", "known_error": "In our tests on 21 metals, its reflectance near 633 nm missed the measured one by 4 percentage points in the median, but by 19 to 28 in copper, TiN and AuAl₂, and in an earlier test by 38 in VN."}, "notes": ["The spectrum is that of independent particles, without local fields or spin–orbit coupling. The free electrons' damping isn't calculated, but taken as 0.1 eV. The transitions between bands are smeared by 0.1 eV, and their lifetimes, which would smooth peaks and dips, are left out.", "A reflectance is a flat surface's at normal incidence, and the colour is that of its mirror reflection in daylight. They and ε are means over polarisations. The film is free-standing and has that mean ε, and the sunlight is AM1.5G. The sphere is far smaller than the wavelength, and a value for a range is a mean over photon energy.", "r²SCAN misplaces the f levels of La, so the transitions from or to them are unreliable.", "The lowest plasmon is taken as the first energy at which ε₁ rises through zero with an ε₂ under 2, or under 5 if that zero is sharp. The strongest peak of energy loss can lie far higher. Over 8 eV ε₁ often grazes zero, so the plasmon can be many eV wide, and another zero could have counted. Its energy hasn't been tested against measurement."], "values": {"unscreened_plasma_energy_of_free_electrons_eV": 4.6, "polarisation_of_plasmon_and_onset": "none, as they are those of the mean ε", "lowest_plasmon_eV": 11.32, "interband_onset_eV": null, "reflectance_percent": {"450 nm": 76, "550 nm": 70, "633 nm": 72, "650 nm": 72}, "permittivity_at_633_nm": {"ε1": -17, "ε2": 24}, "interband_ε2": {"0.5 eV": 65, "0.75 eV": 49, "1 eV": 52, "1.25 eV": 51, "1.5 eV": 36, "2 eV": 22, "3 eV": 7.3, "5 eV": 2.8}, "plasmonic_quality_−ε1/ε2_at_633_nm": 0.71, "colour_CIELAB": {"L*": 87, "a*": 2, "b*": -4, "C*": 4}, "sunlight_absorbed_by_an_opaque_piece_percent": 28, "daylight_through_a_10_nm_film_percent": 18, "width_of_hyperbolic_range_eV": 0.0, "absorption_of_a_small_sphere_in_water_um2_per_um3": {"400 to 700 nm": 11, "700 to 1350 nm": 3.2}, "mean_interband_ε2_from_800_to_2500_nm": 50}, "structure": {"cell": {"a": 4.606, "c": 10.585}, "sites": [["La", "1a", 0, 0, 0], ["Mg", "1b", 0, 0, 0.5], ["Mg", "1d", 0.5, 0.5, 0.5], ["Mg", "4i", 0, 0.5, 0.294], ["In", "2h", 0.5, 0.5, 0.131]], "relaxed_in": "r²SCAN", "starting_structure": "a calculated one from the Alexandria database"}, "ground_state": {"method": "r²SCAN", "program": "dft", "energy_above_hull_meV_per_atom": 17, "magnetic_order": "none"}, "notes_on_the_results": {"notes": ["The free electrons' plasma energy is 4.60 eV (4.6 across c and 4.7 along c). With the transitions between bands, the lowest plasmon lies at 11.32 eV, where the mean ε₁ rises through zero and ε₂, with the free electrons' part, is 0.12.", "The mean ε₂ of the transitions between bands is already over 1 at 0.3 eV, the lowest energy that is looked at, so no onset is given. A clear window, in which it stays under 1 just above the plasmon, is looked for only where the plasmon lies under 5 eV.", "At 633 nm, depending on the polarisation, it reflects 70% across c and 75% along c, a contrast of 5 points.", "The absorption of a small sphere of it in water has no strong, clear peak between 0.5 and 5 eV, but rises to 192 μm² per μm³ by 5 eV. The sphere's plasmon needs ε₁ near −3.5 and a small ε₂.", "From 0.89 eV to 1.10 eV, ε₁ is negative for one polarisation and positive for another. But to count as hyperbolic it has to be larger in size than ε₂ in both, and no such range is 0.05 eV wide. Within that stretch it comes nearest at 1.00 eV, where ε is 5.0 + 49i across c and −17 + 64i along c."]}, "run_times": {"this_property": ["r²SCAN single point with independent-particle optics (9 atoms, 256 k-points, 128-point k-mesh for the optics, 125 bands, k·p interpolation between the k-points): 81 s on 4 vCPUs (AMD EPYC)."]}}